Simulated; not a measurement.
{"formula": "RaLa2Br8", "space_group": "C2/m", "property": "refractive index and optical absorption", "method": {"name": "r²SCAN+rVV10 by independent particles, moved to HSE06's gap, without excitons, local fields, phonons or spin–orbit coupling", "program": "dft", "known_error": "In our tests on 54 crystals with direct gaps over 1.2 eV, it missed the refractive index measured below the gap by 3% on average, while Abbe numbers were about a quarter too high, and absorption near the edge was often only half the measured."}, "notes": ["r²SCAN+rVV10 misplaces the f levels of La, so the transitions from or to them are unreliable.", "The onsets rest on HSE06's gap, which is too narrow in such halides, and leave out excitons, which lower a real edge and so take back part of that error. In our tests on five, that gap lay from 1.5 eV under the measured edge of absorption to 0.3 above it.", "The remaining notes are on the crystal's structure and ground state.", "Nearly all the compounds of Ra from which the hull is built are copies of like elements' compounds, so a missing competing phase is likelier than usual.", "The gap of a halide in r²SCAN+rVV10 is typically 25 to 35% too narrow, by our tests.", "With spin–orbit coupling a gap in r²SCAN+rVV10 is usually too narrow, so it needn't be nearer the real one than the gap without."], "caution": "Some of these results are doubtful; see the notes after them.", "values": {"refractive_index_at_long_wavelengths": 1.99, "electronic_permittivity": 3.95, "refractive_index_at_589_nm": 2.04, "refractive_index_at_589_nm_by_polarisation": {"at 42° from c": 2.0, "at 28° from a": 2.06, "along b": 2.06}, "birefringence_at_long_wavelengths": 0.056, "birefringence_at_589_nm": 0.061, "abbe_number": 27, "onset_of_direct_absorption_at_1_per_μm_eV": 4.59, "onset_above_band_gap_eV": 0.04, "onset_of_direct_absorption_at_10_per_μm_eV": 4.69, "direct_absorption_at_589_nm_per_μm": 0, "efficiency_of_an_ideal_solar_cell_0.5_μm_thick_by_direct_absorption_percent": 0.0}, "structure": {"cell": {"a": 9.213, "b": 13.526, "c": 5.785, "beta": 103.78}, "sites": [["Ra", "2a", 0, 0, 0], ["La", "4h", 0, 0.3195, 0.5], ["Br", "4g", 0, 0.2486, 0], ["Br", "4i", 0.3839, 0, 0.1938], ["Br", "8j", 0.192, 0.1304, 0.5809]], "relaxed_in": "r²SCAN+rVV10", "starting_structure": "a guess, made by putting other elements into a known structure and scaling its cell"}, "ground_state": {"method": "r²SCAN+rVV10", "program": "dft", "energy_above_hull_meV_per_atom": 28, "magnetic_order": "none"}, "notes_on_the_results": {"notes": ["Every transition is moved up by 0.91 eV, which makes the least direct gap 4.56 eV, as in HSE06. That is also its band gap, to within 0.02 eV.", "The transition across r²SCAN+rVV10's least direct gap, at Γ, is weak: its Kane energy 2|p|²/m is 0.07 eV, as a mean over polarisations. The first transition at that point whose mean Kane energy is 1 eV or more lies 1.33 eV higher.", "The polarisations' onsets lie close together: their spread, from where one reaches 1 per μm to where all do, is 0.03 eV.", "Up to 12 eV, the mean ε₂, smoothed by 0.1 eV, has a peak of 7.9 at 7.4 eV.", "Spin–orbit coupling, which is left out, narrows the least direct gap by 0.13 eV, and may move the onsets by as much."]}, "run_times": {"this_property": ["HSE06 single point with band energies (11 atoms, 16 k-points, bands at 5 k-points): 19 s on 16 vCPUs (Intel Xeon).", "r²SCAN+rVV10 single point with independent-particle optics, 2 runs (11 atoms, 54 k-points): 75 s (1 k-point for the optics, 59 empty bands) and 9.5 min (90 empty bands, k·p interpolation between the k-points) on 4 vCPUs (Intel Xeon).", "Together these used 48 vCPU-minutes."]}}